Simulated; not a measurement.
{"formula": "MgB2C2", "space_group": "Cmce", "property": "point defect", "of": {"defect": "Li on Mg's site", "site": ["Mg", "8f", 0, 0.221, 0.4893]}, "method": {"name": "DD-RSH-CAM supercell at one k-point, with the atoms held where r²SCAN left them after a search in PBEsol, and corrected for its size", "program": "VASP 6.6.1, with our DFT code for the band gap and the permittivities, and pydefect 0.10.1 for the correction", "known_error": "Four deep acceptors' levels were 0.4 to 1.2 eV deeper than measured."}, "notes": ["Only the nearest neighbours are listed, so longer bonds may be left out.", "A shallow level's depth isn't the hybrid's own, since the model takes its mass and permittivity from the study in r²SCAN.", "The remaining notes are on the crystal's structure and ground state.", "The gap in r²SCAN is typically 20 to 30% too narrow, by our tests."], "caution": "Some of these results are doubtful; see the notes after them.", "values": {"host_band_gap_eV": 1.98, "stable_charges": [0, -1], "transition_levels": [{"charges": "0/-1", "above_valence_band_eV": 0.06, "below_conduction_band_eV": 1.92, "kind": "shallow acceptor"}]}, "structure": {"cell": {"a": 10.881, "b": 9.429, "c": 7.413}, "sites": [["Mg", "8d", 0.1523, 0, 0], ["Mg", "8f", 0, 0.221, 0.4893], ["B", "8e", 0.25, 0.0941, 0.25], ["B", "8f", 0, 0.0883, 0.2242], ["B", "16g", 0.1278, 0.1592, 0.7448], ["C", "8e", 0.25, 0.4267, 0.25], ["C", "8f", 0, 0.0795, 0.7696], ["C", "16g", 0.1245, 0.1746, 0.2238]], "relaxed_in": "r²SCAN", "starting_structure": "a calculated one from the Materials Project"}, "ground_state": {"method": "r²SCAN", "program": "our DFT code", "energy_above_hull_meV_per_atom": 0, "magnetic_order": "none"}, "notes_on_the_results": {"notes": ["Charges from +1 to −1 were calculated, in a supercell of 120 atoms whose images lie 10.3 Å apart. There, at one mean-value k-point, away from Γ, VASP relaxed seven defect structures with PBEsol, and then, with r²SCAN, the best at each charge that the defect held. A relaxation stops, often at its first step in the second functional, once it is predicted to gain under 4 meV more in the first or 8 meV in the second, and that gain is counted. One that runs out of steps may have up to 50 meV left. The size correction (after Kumagai and Oba) uses a static permittivity of 9.4 to 14.5 by axis. Of two sites it is on the one that is lowest at a charge of −1, by 0.13 eV in PBEsol. Its other charges were started only there, and on another site its levels may differ.", "VASP then ran DD-RSH-CAM on two of the defect's structures and on the perfect cell, with the atoms held. Those are the states that were stable in r²SCAN or might become so, and the hybrid hasn't tested any other charge. The valence-band top is the perfect cell's highest level, moved by r²SCAN's step from its k-point to the true top, and the gap of 2.0 eV is DD-RSH-CAM's by our DFT code. DD-RSH-CAM's share of exact exchange falls from 100% at short range to 12% at long range, which is the inverse of the crystal's electronic permittivity, and is half way between at 0.4 Å.", "As the Fermi level rises through the gap, the defect's charge goes from 0 to −1. (0/−1) is shallow: no deeper state of its hole was found, and a hydrogen-like model with a calculated band mass of 0.65 free-electron masses binds it by roughly 0.056 eV. No positive state was found to be stable in the gap.", "Counting from the valence-band top, the study from r²SCAN's energies, in HSE06's gap of 1.9 eV, has (0/−1) shallow, about 0.056 eV from the valence-band top by a hydrogen-like model.", "At a charge of −1, it has 6 B at 2.34 to 2.54 Å, 6 C at 2.43 to 2.56 Å and 2 Mg at 3.01 Å, where Mg had 6 B at 2.33 to 2.55 Å, 6 C at 2.41 to 2.49 Å and 2 Mg at 3.11 Å.", "In DD-RSH-CAM some of the charge is in a band at a charge of 0, so that state is left out.", "These further numbers aren't settled. A state at a charge of 0 isn't counted, since some of the charge is in a band. If it is counted, then by DD-RSH-CAM's own states, at 0 and −1, (0/−1) lies 0.14 eV above the valence-band top. The energy of so spread a hole depends on the cell. At its one k-point, the perfect crystal's highest filled level lies 0.28 eV below the valence-band top, and the hole gains up to 0.21 eV by exchange with itself."]}, "run_times": {"this_property": ["Our DFT code, r²SCAN DFPT permittivity and Born charges with their ground state (40 atoms, 72 k-points, further k-points of its own for the field's response): 77 s on 16 vCPUs (AMD EPYC).", "Our DFT code, RPA@r²SCAN dielectric matrix at one q-point with its ground state (40 atoms, 2 k-points, 1,586 empty bands, 150 eV screening cutoff): 65 s on 16 vCPUs (AMD EPYC).", "Our DFT code, DD-RSH-CAM single point (40 atoms, 48 k-points): 2.9 min on 16 vCPUs (AMD EPYC).", "Our DFT code, DD-RSH-CAM's screened stand-in single point with band energies (40 atoms, 48 k-points, bands at 3 k-points): 2.8 min on 16 vCPUs (AMD EPYC).", "Our DFT code, r²SCAN single point (40 atoms, 32 k-points): 12 s on 4 vCPUs (AMD EPYC).", "Our DFT code, HSE06 single point with band energies (40 atoms, 48 k-points, bands at 3 k-points): 4.1 min on 16 vCPUs (AMD EPYC).", "Our DFT code, r²SCAN single point with band energies (40 atoms, 48 k-points, bands at 4 k-points): 7 s on 16 vCPUs (AMD EPYC).", "Our DFT code, r²SCAN DFPT Γ-point phonons, permittivity and Born charges with their ground state (40 atoms, 72 k-points, further k-points of its own for the field's response): 3.1 min on 16 vCPUs (AMD EPYC).", "pydefect, finite-size charge corrections, 7 runs: 2 to 4 s each on 4 vCPUs, summing to 17 s.", "Its runs, timed or not, include those on the perfect crystal, and the semilocal search for the defect's structures."]}}